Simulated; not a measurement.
{"formula": "Ba4Ru3O10", "space_group": "Cmce", "property": "altermagnetism and spin splitting", "method": {"name": "r²SCAN", "program": "dft", "known_error": "Its classing of a given order agreed with a second analysis for all 137 antiferromagnets in our tests, so it is as sure as the calculated order and structure."}, "notes": ["These values belong to the calculated collinear order, which may well not be the real one, and another order would have others.", "The remaining notes are on the crystal's structure and ground state.", "r²SCAN can choose the wrong magnetic order, or give one to a crystal that really has none."], "caution": "The crystal's structure or ground state is in some doubt; see the notes after the results.", "values": {"is_altermagnet": false, "largest_spin_moment_within_a_sphere_μB": 1.08, "best_other_order_less_best_altermagnet_meV_per_magnetic_atom": -72}, "measured": ["Measured: ordered moment 1 μB (for Ru, roughly, the largest, on the Ru at the trimers' ends).", "Measured: ordered moment 1 μB (for Ru, neutron powder diffraction)."], "structure": {"cell": {"a": 5.779, "b": 13.271, "c": 13.104}, "sites": [["Ba", "8f", 0, 0.0352, 0.3619], ["Ba", "8f", 0, 0.2385, 0.111], ["Ru", "4a", 0, 0, 0], ["Ru", "8f", 0, 0.1241, 0.8509], ["O", "8e", 0.25, 0.3776, 0.25], ["O", "8f", 0, 0.0338, 0.1533], ["O", "8f", 0, 0.2319, 0.3537], ["O", "16g", 0.2295, 0.1114, 0.9638]], "relaxed_in": "r²SCAN", "starting_structure": "a calculated one from the Materials Project"}, "ground_state": {"method": "r²SCAN", "program": "dft", "energy_above_hull_meV_per_atom": 0, "magnetic_order": "antiferromagnetic"}, "notes_on_the_results": {"notes": ["In the calculated order, spins are opposed in all of the Ru2–Ru2 pairs at 3.92 Å and in all at 5.11 Å. An element's sites are numbered as they come in the structure. The real crystal's pattern can be another.", "It isn't an altermagnet, since an inversion takes one spin's atoms to the other's, which makes the two spins' bands the same at every k-point. Of the orders that were searched, the best altermagnet lies 72 meV per Ru higher. That compares the best order of each sort on the structure and k-points of the search's rougher runs, and so leaves out what each gains by relaxing.", "The remaining notes are on the crystal's structure and ground state.", "Without a U, the gap in r²SCAN of a compound with moments on an open d shell can be several times too narrow.", "The ground state leaves out spin–orbit coupling, which is strong on Ru, and can change or remove the moments, and with them the order and any gap."]}}